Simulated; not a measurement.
{"formula": "Cu2WTe4", "space_group": "I-42m", "property": "Seebeck coefficient against doping and temperature", "of": {"carriers": "holes"}, "method": {"name": "Boltzmann equation at a constant relaxation time, on HSE06's bands with spin–orbit coupling, as our own script fitted them to its levels and r²SCAN's", "program": "The DFT code and BoltzTraP2 26.3.1", "known_error": "In our tests on 16 doped crystals with gaps under 1 eV in r²SCAN, it missed 66 measured coefficients by 20 μV/K in the median, and nine in ten by under 70."}, "notes": ["BoltzTraP2 interpolated the bands from 164 k-points that symmetry leaves distinct, and misses further points near the edges by about 1 meV.", "Each mass is that of one parabolic band with as many holes and the same conductivity or Seebeck coefficient. Those are of the holes alone, and count the undoped crystal's own among them.", "The values without an axis are for grains of all orientations side by side.", "While one sign of carrier conducts, the coefficient depends on how the relaxation time changes with energy, and not on its length. The second set of values has scattering in proportion to the density of states, which in doped crystals missed measurements by more, nearly always falling short, and sometimes had the wrong sign.", "The highest power factor is sought among the dopings of 10¹⁷ to 10²¹ per cm³ that give the coefficient the carriers' own sign, and leave the Fermi level within 0.5 eV of the gap.", "Doping only moves the Fermi level in the static crystal's bands, which is crude at 10²¹ per cm³. Phonon drag and polarons are left out, and whether the crystal can be so doped or so heated isn't calculated.", "The remaining notes are on the crystal's structure and ground state.", "r²SCAN+rVV10 puts Cu's and Ag's filled d levels too high, so such a compound's gap is typically 0.6 to 1.1 eV too narrow, and can close.", "With spin–orbit coupling a gap in r²SCAN+rVV10 is usually too narrow, so it needn't be nearer the real one than the gap without."], "caution": "Some of these results are doubtful; see the notes after them.", "values": {"net_doping_per_cm3": [1e+18, 1e+19, 1e+20, 1e+21], "seebeck_coefficient_microvolt_per_K": {"300 K": [460, 267, 115, 35], "600 K": [570, 373, 192, 70], "900 K": [535, 436, 247, 101]}, "seebeck_coefficient_with_scattering_by_density_of_states_microvolt_per_K": {"300 K": [393, 200, 54, 4], "600 K": [494, 298, 125, 13], "900 K": [516, 359, 174, 30]}, "seebeck_coefficient_by_axis_microvolt_per_K": {"a": {"300 K": [469, 276, 123, 32], "600 K": [578, 381, 197, 64], "900 K": [562, 439, 249, 96]}, "c": {"300 K": [424, 229, 60, 75], "600 K": [514, 318, 141, 129], "900 K": [337, 403, 231, 153]}}, "conductivity_over_relaxation_time_1e18_per_ohm_m_s": {"300 K": [0.057, 0.56, 4.8, 33], "600 K": [0.047, 0.46, 4.3, 32], "900 K": [0.052, 0.4, 3.8, 30]}, "conductivity_over_relaxation_time_by_axis_1e18_per_ohm_m_s": {"a": {"300 K": [0.069, 0.68, 6.3, 45], "600 K": [0.061, 0.61, 5.8, 43], "900 K": [0.069, 0.54, 5.2, 40]}, "c": {"300 K": [0.033, 0.31, 1.8, 7.1], "600 K": [0.018, 0.18, 1.3, 8.2], "900 K": [0.019, 0.13, 1.1, 8.8]}}, "undoped_seebeck_coefficient_microvolt_per_K": {"600 K": 439, "900 K": 318}, "undoped_seebeck_coefficient_with_scattering_by_density_of_states_microvolt_per_K": {"600 K": 651, "900 K": 490}, "undoped_seebeck_coefficient_by_axis_microvolt_per_K": {"a": {"600 K": 577, "900 K": 411}, "c": {"600 K": -106, "900 K": -130}}, "undoped_conductivity_over_relaxation_time_1e18_per_ohm_m_s": {"600 K": 0.00062, "900 K": 0.027}, "undoped_conductivity_over_relaxation_time_by_axis_1e18_per_ohm_m_s": {"a": {"600 K": 0.00074, "900 K": 0.034}, "c": {"600 K": 0.00038, "900 K": 0.014}}, "undoped_carriers_of_each_sign_per_cm3": {"600 K": 9800000000000000.0, "900 K": 5.1e+17}, "fermi_level_below_the_valence_band_top_eV": {"300 K": [-0.07, -0.01, 0.08, 0.32], "600 K": [-0.21, -0.09, 0.05, 0.31], "900 K": [-0.36, -0.2, 0.0, 0.28]}, "conductivity_mass_in_electron_masses": {"300 K": [0.5, 0.5, 0.59, 0.86], "600 K": [0.6, 0.61, 0.65, 0.89], "900 K": [0.7, 0.7, 0.73, 0.95]}, "seebeck_mass_in_electron_masses": {"300 K": [0.77, 0.78, 0.92, 1.2], "600 K": [0.9, 0.91, 0.96, 1.2], "900 K": [0.99, 1.0, 1.0, 1.2]}, "highest_power_factor_over_relaxation_time_1e10_W_per_m_K2_s": {"300 K": 6.4, "600 K": 17, "900 K": 31}, "doping_at_that_power_factor_per_cm3": {"300 K": 1e+20, "600 K": 2e+20, "900 K": 6e+20}, "seebeck_coefficient_at_that_power_factor_microvolt_per_K": {"300 K": 110, "600 K": 138, "900 K": 128}, "gap_of_these_bands_eV": 0.95}, "structure": {"cell": {"a": 5.728, "c": 11.866}, "sites": [["Cu", "4c", 0, 0.5, 0], ["W", "2a", 0, 0, 0], ["Te", "8i", 0.2509, 0.2509, 0.1326]], "relaxed_in": "r²SCAN+rVV10", "starting_structure": "a calculated one from the Alexandria database"}, "ground_state": {"method": "r²SCAN+rVV10", "program": "dft", "energy_above_hull_meV_per_atom": 34, "magnetic_order": "none"}, "notes_on_the_results": {"notes": ["The bands are r²SCAN's, corrected by a fit to HSE06's own levels at 41 k-points. Near the edges the fit misses a point that is left out of it by about 6 meV, on average.", "The bands have a gap of 0.95 eV, against a gap of 0.64 eV in r²SCAN with spin–orbit coupling. HSE06 was made self-consistent on a thin k-mesh, which can widen a narrow gap by about 0.05 eV.", "Within 0.3 eV of their top, the valence bands have maxima at the zone-boundary point k = (0.5, 0.5, 0) (2 valleys) and at the zone-boundary point k = (0.5, 0.5, 0) (2 valleys, 0.25 eV lower). Here k is in the reciprocal axes of the conventional cell. Valleys with a barrier of under 15 meV between them count as one.", "The undoped crystal's own electrons and holes change the coefficient by 10 μV/K or more up to 10¹⁸ per cm³ at 900 K, and the second set's often at heavier doping and lower temperature too. Those values hang on the gap, and on giving electrons and holes the same relaxation time.", "The undoped values hang on the gap, and the coefficient above all on the assumption that electrons and holes have the same relaxation time. At 600 K they hold only for a perfect crystal, since a real one's defects can outnumber so few carriers. At 300 K the gap is too wide for the sums to give them.", "The remaining notes are on the crystal's structure and ground state.", "An estimate puts this formula's other structure higher. It rests on a stored DFT result in the DFT code's r²SCAN+rVV10."]}, "run_times": {"this_property": ["r²SCAN single point, 2 runs (7 atoms): 8 s (75 k-points) and 13 s (200 k-points) on 4 vCPUs (AMD EPYC).", "r²SCAN single point with band energies, 2 runs (7 atoms, 147 k-points): 11 s (bands at 7 k-points) and 24 s (bands at 71 k-points) on 4 vCPUs (AMD EPYC).", "r²SCAN+SOC single point with band energies, 4 runs (7 atoms, 5×5×5 k-mesh): from 15 s (bands at 46 k-points) to 48 s (bands at 108 k-points) on 16 vCPUs (Intel Xeon), summing to 1.8 min.", "r²SCAN+SOC single point with band energies, 2 runs (7 atoms, 5×5×5 k-mesh): 39 s (bands at 5 k-points) and 41 s (bands at 8 k-points) on 4 vCPUs (Intel Xeon).", "Gaussian-process model of a hybrid's correction to the bands, 3 runs: 1 to 2 s each on 4 vCPUs (AMD EPYC), summing to 4 s.", "HSE06+SOC single point with band energies, 2 runs (7 atoms, 16 k-points, light settings): 63 s (bands at 16 k-points) and 2.6 min (bands at 20 k-points) on 16 vCPUs.", "BoltzTraP2, band interpolation and Boltzmann transport (7 atoms, 16 bands, 164 irreducible k-points): 6 s on 4 vCPUs (AMD EPYC).", "BoltzTraP2, band interpolation and search for valleys (7 atoms, 16 bands, 164 irreducible k-points): 3 s on 4 vCPUs (AMD EPYC).", "Together these used 98 vCPU-minutes."]}}